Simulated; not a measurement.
{"formula": "NaCaAlF6·H2O", "space_group": "C2/c", "property": "relaxed structure and formation energy", "method": {"name": "r²SCAN", "program": "dft", "known_error": "On oxides and halides in our tests, it missed measured formation enthalpies by 0.07 eV per atom and volumes by 1% on average. Its competing phases and elements may have used any of our builds. Put on one zero, their energies agreed within 0.13 meV per atom in nine of ten, but about one magnetic run in fifty ended in another state."}, "notes": ["The hull is built from a list of measured and predicted phases of these elements, in the same method. Most of those were relaxed by a learned potential and then loosely by DFT, which in a few left the potential's cell as it was.", "A label such as Ca1 counts that element's sites, in the structure's order.", "The gap of a halide in r²SCAN is typically 25 to 35% too narrow, by our tests."], "caution": "Some of these results are doubtful; see the notes after them.", "values": {"formation_energy_eV_per_atom": -3.14, "energy_above_hull_meV_per_atom": 0, "cohesive_energy_eV_per_atom": 4.77, "band_gap_eV": 7.76, "gap_is_direct": true, "least_direct_gap_eV": 7.76, "density_g_per_cm3": 3.01, "volume_Å3_per_atom": 10.19, "magnetic_order": "none", "dimensions_of_bonding": 3, "is_polar": false, "nearest_neighbours_Å": {"O–H": 0.97, "H–F": 1.73, "Al–F": 1.79, "Ca–F": 2.3, "Na–F": 2.32}, "neighbours": {"Na": "11 F at 2.32 to 3.07 Å [1 more F at 3.31 Å]", "Ca1 and Ca2": "6 F at 2.30 to 2.38 Å and 2 O at 2.46 to 2.52 Å", "Al": "6 F at 1.79 to 1.84 Å [AlF₆ octahedron, angles 86 to 92°]", "O": "2 H at 0.97 Å (105° apart) and 2 Ca at 2.46 and 2.52 Å (Ca–O–Ca 110°)", "H1": "1 O at 0.97 Å, facing 1 F at 1.82 Å (O–H···F 151°)", "H2": "1 O at 0.97 Å, facing 1 F at 1.73 Å (O–H···F 169°)", "F1 and F6": "1 Al at 1.80 to 1.82 Å, 2 Na (1 at 2.32 to 2.34 and 1 at 2.69 to 2.99 Å) and 1 Ca at 2.33 to 2.38 Å", "F2": "1 Al at 1.81 Å, 1 Ca at 2.38 Å and 3 Na (1 at 2.48, 1 at 2.68 and 1 at 2.84 Å)", "F3": "1 H at 1.73 Å (bonded to another atom), 1 Al at 1.84 Å, 1 Ca at 2.32 Å and 1 Na at 2.39 Å", "F4": "1 Al at 1.82 Å, 1 Ca at 2.32 Å and 1 Na at 2.84 Å", "F5": "1 Al at 1.79 Å, 1 Ca at 2.30 Å and 1 Na at 2.33 Å"}, "shortest_distances_of_other_pairs_Å": {"Na–Al": 3.24, "Na–Ca": 3.61, "Na–Na": 3.8, "Ca–Al": 3.91}, "lowest_mixture_of_other_formulas": [{"formula": "NaCaAlF6", "space_group": "P321", "share_of_atoms": 0.375, "formation_energy_eV_per_atom": -3.828, "structure_is_from": "the Materials Project"}, {"formula": "AlF3·3H2O", "space_group": "Pc", "share_of_atoms": 0.361, "formation_energy_eV_per_atom": -1.924, "structure_is_from": "our own calculations"}, {"formula": "Na3AlF6", "space_group": "P2_1/c", "share_of_atoms": 0.139, "formation_energy_eV_per_atom": -3.403, "structure_is_from": "the Materials Project"}, {"formula": "CaF2", "space_group": "Fm-3m", "share_of_atoms": 0.125, "formation_energy_eV_per_atom": -4.245, "structure_is_from": "the Materials Project"}], "energy_above_that_mixture_meV_per_atom": -6}, "measured": ["Measured: density 2.98 g/cm³ (pachnolite, specific gravity).", "Measured: density 2.98 g/cm³ (pachnolite).", "Measured on NaCaAlH2OF6 (P21/c): volume 10.29 Å³/atom (diffraction)."], "structure": {"cell": {"a": 12.086, "b": 10.375, "c": 9.834, "beta": 127.49}, "sites": [["Na", "8f", 0.1151, 0.1205, 0.4932], ["Ca", "4e", 0, 0.4232, 0.25], ["Ca", "4e", 0, 0.8168, 0.25], ["Al", "8f", 0.2225, 0.1238, 0.2555], ["O", "8f", 0.1098, 0.3766, 0.9296], ["H", "8f", 0.1231, 0.3913, 0.0365], ["H", "8f", 0.2028, 0.3836, 0.9597], ["F", "8f", 0.0879, 0.2403, 0.1978], ["F", "8f", 0.1023, 0.0013, 0.2235], ["F", "8f", 0.149, 0.1074, 0.0291], ["F", "8f", 0.1547, 0.499, 0.203], ["F", "8f", 0.1628, 0.2508, 0.7157], ["F", "8f", 0.2002, 0.3651, 0.5197]], "relaxed_in": "r²SCAN", "before_relaxation": {"source": "a calculated one from the Materials Project", "space_group": "C2/c", "cell": {"a": 12.225, "b": 10.548, "c": 10.049, "beta": 127.18}, "sites": [["Na", "8f", 0.1165, 0.1229, 0.492], ["Ca", "4e", 0, 0.4222, 0.25], ["Ca", "4e", 0, 0.8207, 0.25], ["Al", "8f", 0.2243, 0.1235, 0.2562], ["O", "8f", 0.1038, 0.3764, 0.9224], ["H", "8f", 0.1107, 0.3834, 0.0243], ["H", "8f", 0.1979, 0.3859, 0.9573], ["F", "8f", 0.0901, 0.2399, 0.2004], ["F", "8f", 0.1049, 0.0033, 0.2297], ["F", "8f", 0.149, 0.1068, 0.0309], ["F", "8f", 0.1547, 0.4993, 0.2048], ["F", "8f", 0.1631, 0.2501, 0.7173], ["F", "8f", 0.1965, 0.3645, 0.5205]]}}, "notes_on_the_results": {"notes": ["DFT reaches this structure both by itself and after a learned potential has taken the relaxation's first steps. No distortion of lower symmetry was looked for, except any that an order of spins or orbitals brings, so the crystal may be unstable against one.", "Through its 11 F, Na shares faces with 2 Na, 3 Ca and 3 Al, edges with 1 Na, 1 Ca and 1 Al, and corners with 2 Na. Through its 2 O and 6 F, Ca1 shares faces with 2 Na, edges with 2 Na and 1 Ca, and corners with 6 Al. Through its 2 O and 6 F, Ca2 shares faces with 4 Na, an edge with 1 Ca, and corners with 6 Al. Through its 6 F, Al shares faces with 3 Na, an edge with 1 Na, and corners with 6 Ca.", "The formation energy is relative to bcc Na, fcc Ca, fcc Al, O₂ molecules, H₂ molecules and F₂ molecules.", "Another structure of this formula, a measured one (COD 9014033) in space group P2_1/c, lies 1 meV per atom below the crystal, which counts as a tie, and has nearly the same volume.", "The relaxed crystal is itself among the listed phases, one from the Materials Project, and the Materials Project or the COD lists a sample in its space group.", "No moments survive from a start with parallel spins.", "The band gap is direct, at Γ."]}, "run_times": {"relaxation_and_ground_state": ["The learned potential PET-MAD, first guess at the structure, which DFT may not use (48 atoms): 16 s on 4 vCPUs (Intel Xeon).", "r²SCAN single point, 3 runs (48 atoms): from 12 s (24 k-points, spin-polarised) to 14 s (72 k-points) on 16 vCPUs (AMD EPYC), summing to 38 s.", "r²SCAN relaxation, 2 runs (48 atoms): 13 s (24 k-points, 5 steps) and 14 s (12 k-points, 6 steps) on 16 vCPUs.", "r²SCAN single point with band energies, 2 runs (48 atoms, 24 k-points): 8 s (bands at 5 k-points) and 22 s (bands at 67 k-points) on 16 vCPUs (AMD EPYC).", "Together these used 26 vCPU-minutes."]}}